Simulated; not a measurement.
{"formula": "AlSiSe", "space_group": "R-3m", "property": "electronic permittivity and Born charges", "method": {"name": "HSE06 perturbation theory, with the ions held, on the structure from r²SCAN+rVV10", "program": "dft", "known_error": "In our tests of HSE06 on 19 crystals without moments, the electronic permittivity was typically 2% from the measured one, and at worst 35% too low."}, "notes": ["The indices and the reflectance, at normal incidence, hold well below the gap and above the vibrations, and the polarisability is by Clausius and Mossotti's relation. A single permittivity is a mean over directions, and the single index and the reflectance follow from the mean electronic permittivity. The principal indices are listed lowest first, and the birefringence is their spread.", "Tensors have x along a and y in the plane of a and b, and a Born tensor is that of the atom at its site's listed position, with a row for each direction of the field.", "The structure's stability wasn't tested in HSE06.", "The remaining notes are on the crystal's structure and ground state.", "The gap in r²SCAN+rVV10 is typically 20 to 30% too narrow, by our tests."], "caution": "Some of these results are doubtful; see the notes after them.", "values": {"electronic_permittivity": 6.9, "refractive_index": 2.63, "principal_refractive_indices": [2.38, 2.743, 2.743], "birefringence": 0.363, "reflectance_below_the_gap": 0.201, "electronic_polarisability_Å3_per_formula_unit": 11.1, "electronic_permittivity_tensor": [[7.52, 0, 0], [0, 7.52, 0], [0, 0, 5.67]], "born_charges_e": [{"site": "Al", "mean": 2.04, "tensor": [[2.32, 0, 0], [0, 2.32, 0], [0, 0, 1.48]]}, {"site": "Si", "mean": -0.23, "tensor": [[-0.13, 0, 0], [0, -0.13, 0], [0, 0, -0.42]]}, {"site": "Se", "mean": -1.81, "tensor": [[-2.19, 0, 0], [0, -2.19, 0], [0, 0, -1.05]]}]}, "structure": {"cell": {"a": 3.802, "c": 33.659}, "sites": [["Al", "6c", 0, 0, 0.2508], ["Si", "6c", 0, 0, 0.1787], ["Se", "6c", 0, 0, 0.3831]], "relaxed_in": "r²SCAN+rVV10", "starting_structure": "a calculated one, made by putting other elements into a structure from the Materials Project or the Crystallography Open Database and relaxing it with the learned potential PET-OMat"}, "ground_state": {"method": "r²SCAN+rVV10", "program": "dft", "energy_above_hull_meV_per_atom": 0, "magnetic_order": "none"}, "notes_on_the_results": {"notes": ["Those differ slightly, which adds to the error of any difference between the runs, and can by itself fail a check.", "The field's k-mesh was a little too coarse. So HSE06's response is corrected by two thirds of the change that r²SCAN shows from that mesh to a converged one, since HSE06's electronic permittivity changed by about that share in our tests. Uncorrected, the mean electronic permittivity is 6.79.", "Where the gap without exact exchange is narrow or closed, as it is here, HSE06's electronic permittivity can be far off."]}, "run_times": {"this_property": ["HSE06 single point (6 atoms, 49 k-points): 6 s on 16 vCPUs (AMD EPYC).", "HSE06 DFPT permittivity and Born charges with their ground state (6 atoms, 49 k-points): 6.2 min on 16 vCPUs (AMD EPYC).", "r²SCAN DFPT permittivity and Born charges with their ground state (6 atoms, 49 k-points): 25 s on 4 vCPUs (AMD EPYC).", "r²SCAN DFPT permittivity and Born charges with their ground state (6 atoms, 98 k-points, 392-point k-mesh for the density and further k-points of its own for the field's response): 52 s on 4 vCPUs (AMD EPYC).", "Together these used 1.8 vCPU-hours."]}}